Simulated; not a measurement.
{"formula": "Mg5InGa2", "space_group": "Imm2", "property": "electric field gradients and quadrupole couplings", "method": {"name": "r²SCAN", "program": "dft", "known_error": "In our tests on 74 crystals, 83 quadrupole couplings of various elements lay typically 10% from the measured ones, and within 25% four times in five, though small ones can be far off."}, "notes": ["The gradients are for atoms at rest. Vzz is the tensor's principal value of largest size. A coupling is the size of eQVzz/h, for the isotope's tabulated quadrupole moment Q (Stone, IAEA, INDC(NDS)-0833, 2021). A site's number counts its element's sites in the structure's order.", "Spin–orbit coupling is left out, which can move the gradients at and beside In. In our tests it moved some heavy elements' by next to nothing, and Bi's in Bi₂Se₃ by over half."], "caution": "Some of these results are doubtful; see the notes after them.", "values": {"sites": {"Mg1": {"Vzz_1e21_V_per_m2": -0.16, "asymmetry": 0.09, "isotope": "25Mg", "quadrupole_coupling_size_MHz": 0.792, "highest_NQR_line_MHz": 0.237}, "Mg2": {"Vzz_1e21_V_per_m2": 0.38, "asymmetry": 0.84, "isotope": "25Mg", "quadrupole_coupling_size_MHz": 1.84, "highest_NQR_line_MHz": 0.499}, "In": {"Vzz_1e21_V_per_m2": 4.88, "asymmetry": 0.89, "isotope": "115In", "quadrupole_coupling_size_MHz": 91.1, "highest_NQR_line_MHz": 14.2}, "Ga1": {"Vzz_1e21_V_per_m2": 1.99, "asymmetry": 0.24, "Vzz_axis": "along b", "isotope": "69Ga", "quadrupole_coupling_size_MHz": 8.24, "highest_NQR_line_MHz": 4.16}, "Ga2": {"Vzz_1e21_V_per_m2": -2.68, "asymmetry": 0.78, "Vzz_axis": "along c (towards a neighbouring Ga)", "isotope": "69Ga", "quadrupole_coupling_size_MHz": 11.1, "highest_NQR_line_MHz": 6.09}}}, "structure": {"cell": {"a": 6.166, "b": 8.216, "c": 6.482}, "sites": [["Mg", "2a", 0, 0, 0], ["Mg", "8e", 0.2449, 0.2739, 0.2249], ["In", "2a", 0, 0, 0.4553], ["Ga", "2b", 0, 0.5, 0.5104], ["Ga", "2b", 0, 0.5, 0.9314]], "relaxed_in": "r²SCAN", "starting_structure": "a calculated one from the Alexandria database"}, "ground_state": {"method": "r²SCAN", "program": "dft", "energy_above_hull_meV_per_atom": 66, "magnetic_order": "none"}, "notes_on_the_results": {"notes": ["At Ga1, a coarser mesh of k-points changes the gradient by 5%.", "By Löwdin's projections, Ga1's p orbital along the axis of Vzz holds 1.08 electrons, and the two across it 1.06 each on average; Ga2's p orbital along the axis of Vzz holds 0.92 electrons, and the two across it 0.97 each on average. These counts move charge from anions to cations, so they compare only between sites with like neighbours, and to about 0.03 electron. In our tests an imbalance of under 0.2 electron followed the gradient poorly.", "At Mg1, Mg2 and In, a coarser mesh of k-points may change the gradient by up to a quarter, or by 0.04 × 10²¹ V/m² where it is small.", "Where the asymmetry is near 1, Vzz's sign and axis say little."]}, "run_times": {"this_property": ["r²SCAN single point with electric field gradients, 2 runs (8 atoms): 14 s (1,152 k-points) and 28 s (14×14×14 k-mesh) on 16 vCPUs (AMD EPYC).", "r²SCAN single point (8 atoms, 8×8×8 k-mesh): 34 s on 4 vCPUs (AMD EPYC).", "Together these used 13 vCPU-minutes."]}}